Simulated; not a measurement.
{"material": "amorphous Nb₆₀Hf₃₃Te₇ oxide", "family": "optical oxide films and glasses", "design": {"base": "Nb", "second": "Hf", "second_percent": 33, "third": "Te", "third_percent": 7, "fourth": null, "fourth_percent": 0}, "nominal_atomic_percent": {"Hf": 10.0, "Nb": 18.18, "O": 69.7, "Te": 2.12}, "method": "One cell of this glass, which learned potentials quenched from the melt and DFT then relaxed. One cell's values scatter about the glass's. Springs kept the hot anions from pairing. So fast a quench leaves more disorder than a real glass has, and the composition may really crystallise or unmix. VASP then calculated the cells in r²SCAN+rVV10 at one k-point, without spin. A cell counts as relaxed if no force is over 0.15 eV/Å. A learned potential proposes how the ions follow a strain or a field, and directions in which it slides are pinned. That can leave one cell's modulus a fifth too high. The moduli are Voigt's averages, an upper bound. Neighbours are counted within 1.32 times the cation's usual distance to its three nearest anions, and their means are over the cations. The mean bond length averages each kind of bond's median. The formation energy is from the elements' crystals and molecules, whose runs had their own cutoff and k-meshes, with no correction. The electrons' responses are plain r²SCAN's. The spectrum is of independent electrons on a finer mesh, with the empty bands raised by HSE06's shift. Tauc's line is fitted where α is 30,000 to 200,000 per cm, and no gap is given where it ends well below the cells' lowest transitions. The index is at 633 nm, from ε∞ in a finite field, with that spectrum's dispersion.", "check_against_measurements": {"summary": "Against measurements on dense films and bulk glasses of oxides and oxynitrides, this method's mean error, and its root-mean-square error in a change, were: density 1% low and 5% (45 cases); Young's modulus 18% low and 21% (29 cases); index 1% high and 3% (34 cases); dielectric constant κ 3% low and 37% (76 cases); Tauc gap 13% low and 23% (31 cases, and 1 with no value). Over amorphous materials of all sorts, they were 1% high and 2% for 50 bond lengths, and 1% high and 13% for 53 coordination numbers. No formation energy or thermal conductivity was compared.", "properties": {"density": {"bar": "met", "least_change_taken_as_resolved": "12%"}, "Young's modulus": {"bar": "missed, with an error in a change of 21% (23% among films), against a bar of 11% and 64% for predicting no change", "least_change_taken_as_resolved": "26%"}, "refractive index": {"bar": "missed, with an error in a change of 4.1% among films, against a bar of 3.5% and 19% for predicting no change", "least_change_taken_as_resolved": "7%"}, "dielectric constant κ": {"bar": "missed, with an error in a change of 37% (45% among films), against a bar of 15% and 90% for predicting no change", "least_change_taken_as_resolved": "57%"}, "Tauc gap": {"bar": "missed, with an error in a change of 23%, against a bar of 9% and 39% for predicting no change", "least_change_taken_as_resolved": "26%"}, "mean bond length": {"bar": "missed, with an error in a change of 2.7% among films, against a bar of 2% and 22% for predicting no change", "least_change_taken_as_resolved": "4%"}, "mean coordination number": {"bar": "missed, with an error in a change of 13% (15% among films), against a bar of 10% and 69% for predicting no change", "least_change_taken_as_resolved": "17%"}}}, "atoms_in_the_cell": {"Hf": 10, "Nb": 18, "O": 69, "Te": 2}, "density_g_per_cm3": 5.819, "youngs_modulus_gpa": 86.008, "mean_coordination": 5.767, "mean_bond_length_angstrom": 2.013, "formation_energy_ev_per_atom": -3.001, "bulk_modulus_gpa": 70.575, "shear_modulus_gpa": 33.159, "failures": [], "structure_from_the_learned_potential": {"cubic_cell_side_angstrom": 11.239, "positions_angstrom": {"Hf": [[1.014, 3.54, 4.326], [3.73, 4.567, 6.041], [11.133, 0.158, 11.019], [6.83, 7.085, 3.308], [3.405, 6.98, 0.186], [8.059, 2.807, 10.885], [5.462, 4.057, 1.17], [6.706, 6.577, 10.899], [2.915, 9.775, 8.787], [9.219, 6.263, 8.859]], "Nb": [[10.906, 9.647, 8.056], [5.602, 0.611, 10.474], [9.232, 8.091, 0.774], [8.676, 4.547, 3.052], [1.751, 3.295, 0.83], [10.666, 3.295, 9.18], [9.256, 10.866, 2.739], [6.25, 2.549, 4.331], [6.083, 2.924, 7.754], [0.123, 6.19, 2.173], [3.191, 10.154, 0.892], [5.643, 10.839, 2.83], [1.032, 7.796, 5.754], [5.37, 7.045, 7.904], [8.16, 10.294, 9.67], [8.401, 8.239, 6.287], [3.079, 7.006, 3.493], [1.618, 5.41, 8.605]], "O": [[7.298, 2.354, 8.992], [1.209, 3.784, 9.749], [8.072, 2.94, 3.958], [6.836, 5.109, 2.369], [4.34, 8.599, 8.095], [3.661, 11.215, 10.366], [5.792, 4.71, 7.63], [1.384, 6.323, 6.797], [8.02, 5.771, 4.329], [10.393, 0.591, 1.678], [3.415, 8.394, 1.803], [9.463, 6.308, 2.153], [4.227, 6.441, 6.576], [3.723, 11.033, 2.494], [6.607, 8.018, 6.823], [4.9, 6.771, 9.842], [0.975, 10.317, 9.438], [1.991, 3.47, 6.011], [8.706, 9.682, 7.655], [3.141, 4.534, 8.121], [7.505, 0.095, 2.365], [4.695, 1.971, 9.085], [4.857, 6.765, 3.708], [1.996, 6.482, 10.004], [6.782, 4.558, 10.936], [8.952, 6.6, 6.876], [11.088, 2.032, 4.85], [5.741, 0.687, 4.398], [10.074, 2.054, 10.504], [6.347, 10.753, 9.09], [11.118, 11.139, 6.726], [2.639, 8.325, 4.822], [1.34, 1.675, 0.068], [3.215, 0.123, 7.575], [2.229, 6.248, 1.851], [7.983, 8.348, 4.522], [5.861, 9.155, 3.287], [7.663, 8.703, 10.475], [10.701, 4.616, 3.571], [10.59, 8.592, 6.098], [3.483, 3.911, 0.497], [9.017, 4.207, 9.539], [1.507, 8.968, 7.382], [4.258, 2.526, 6.716], [9.948, 11.044, 9.21], [9.49, 9.055, 2.504], [1.412, 10.409, 0.852], [8.917, 6.557, 10.856], [5.245, 4.007, 4.882], [9.703, 9.813, 0.041], [0.396, 4.638, 1.001], [6.919, 2.301, 6.257], [10.928, 5.172, 8.355], [5.045, 6.132, 0.961], [11.155, 7.575, 0.923], [10.38, 8.016, 8.857], [7.786, 0.546, 10.818], [1.856, 2.896, 2.657], [2.644, 5.316, 4.351], [3.26, 8.798, 10.598], [5.487, 2.658, 2.617], [0.646, 7.081, 3.896], [9.485, 11.153, 4.559], [8.692, 3.53, 1.4], [7.366, 7.656, 1.435], [10.782, 2.413, 7.622], [6.04, 2.231, 0.163], [7.202, 6.566, 8.895], [5.45, 10.678, 0.741]], "Te": [[9.927, 1.174, 6.049], [3.03, 1.918, 8.034]]}}, "structure_relaxed_by_dft": {"cubic_cell_side_angstrom": 11.119, "positions_angstrom": {"Hf": [[1.1, 3.483, 4.229], [3.735, 4.531, 5.909], [11.026, 0.176, 10.905], [6.711, 7.006, 3.302], [3.362, 6.866, 0.171], [7.957, 2.777, 10.805], [5.4, 4.023, 1.233], [6.623, 6.53, 10.805], [2.913, 9.721, 8.702], [9.088, 6.17, 8.736]], "Nb": [[10.772, 9.553, 7.966], [5.515, 0.726, 10.283], [9.136, 8.002, 0.745], [8.63, 4.517, 3.075], [1.748, 3.295, 0.727], [10.566, 3.254, 9.11], [9.181, 10.739, 2.724], [6.256, 2.503, 4.356], [5.952, 2.928, 7.711], [0.155, 6.116, 2.103], [3.203, 10.085, 0.896], [5.566, 10.741, 2.852], [1.048, 7.754, 5.701], [5.291, 6.968, 7.814], [8.05, 10.201, 9.566], [8.297, 8.15, 6.167], [3.029, 6.992, 3.414], [1.613, 5.379, 8.439]], "O": [[6.973, 2.148, 9.054], [1.224, 3.807, 9.66], [8.068, 2.87, 3.979], [6.784, 5.052, 2.395], [4.378, 8.575, 8.052], [3.598, 0.005, 10.22], [5.691, 4.731, 7.556], [1.288, 6.17, 6.619], [7.935, 5.706, 4.347], [10.318, 0.61, 1.692], [3.339, 8.256, 1.848], [9.369, 6.249, 2.149], [4.006, 6.399, 6.59], [3.641, 10.871, 2.585], [6.491, 7.844, 6.593], [4.816, 6.657, 9.753], [0.959, 10.19, 9.345], [2.094, 3.198, 5.918], [8.58, 9.589, 7.541], [3.076, 4.374, 7.977], [7.433, 0.089, 2.343], [4.503, 2.021, 8.98], [4.769, 6.629, 3.795], [1.986, 6.494, 9.799], [6.688, 4.512, 10.838], [8.866, 6.512, 6.764], [10.956, 2.044, 4.799], [5.755, 0.638, 4.459], [9.953, 2.046, 10.447], [6.247, 10.633, 8.985], [11.042, 11.016, 6.63], [2.664, 8.272, 4.788], [1.373, 1.669, 11.073], [3.14, 0.136, 7.41], [2.208, 6.076, 1.786], [7.953, 8.3, 4.385], [5.767, 9.026, 3.242], [7.56, 8.59, 10.369], [10.665, 4.579, 3.522], [10.469, 8.507, 6.004], [3.475, 3.973, 0.431], [8.831, 4.078, 9.324], [1.517, 8.817, 7.322], [4.296, 2.474, 6.602], [9.826, 10.975, 9.08], [9.501, 8.941, 2.454], [1.423, 10.344, 0.86], [8.814, 6.429, 10.742], [5.333, 4.042, 4.863], [9.584, 9.738, 0.024], [0.316, 4.543, 0.925], [6.931, 2.325, 6.297], [10.803, 5.107, 8.281], [5.019, 6.13, 1.041], [11.062, 7.47, 0.821], [10.225, 7.938, 8.779], [7.688, 0.529, 10.757], [1.856, 2.82, 2.537], [2.582, 5.147, 4.273], [3.243, 8.712, 10.528], [5.392, 2.584, 2.683], [0.757, 7.048, 3.777], [9.369, 11.015, 4.557], [8.566, 3.476, 1.436], [7.301, 7.592, 1.444], [10.767, 2.352, 7.578], [5.939, 2.232, 0.273], [7.102, 6.54, 8.779], [5.314, 10.678, 0.759]], "Te": [[9.826, 1.168, 5.988], [2.874, 1.949, 7.786]]}}, "run_times": ["melt and quench on the learned potential PET-MAD-S 1.6 (with VASP's single points, to correct its pressure), 6 runs (99 atoms): 5,097 to 6,618 s each on 4 vCPUs (AMD EPYC).", "r²SCAN+rVV10 relaxation in VASP, 6 runs (99 atoms): 490 to 840 s each on 16 vCPUs (AMD EPYC, Intel Xeon).", "r²SCAN response to a field in VASP, 4 runs (99 atoms): 1,260 to 3,443 s each on 16 vCPUs (AMD EPYC, Intel Xeon).", "r²SCAN+rVV10 force constants in VASP, 4 runs (99 atoms): 436 to 798 s each on 16 vCPUs (AMD EPYC, Intel Xeon).", "r²SCAN+rVV10 elastic constants in VASP, 6 runs (99 atoms): 1,507 to 2,490 s each on 16 vCPUs (AMD EPYC, Intel Xeon).", "HSE06 levels in VASP, 4 runs (99 atoms): 263 to 545 s each on 16 vCPUs (AMD EPYC, Intel Xeon).", "r²SCAN optical spectrum in VASP, 4 runs (99 atoms): 596 to 700 s each on 16 vCPUs (AMD EPYC, Intel Xeon).", "r²SCAN response to a field in VASP (again, by damped steps, as the Born charges had missed their sum rule) (99 atoms): 6,582 s on 16 vCPUs (AMD EPYC)."]}